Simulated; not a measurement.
{"formula": "ScP3O9", "space_group": "Cc", "property": "elastic stiffness", "method": {"name": "r²SCAN, from the stresses under strains of about 1% with the atoms relaxed, at 0 K", "program": "dft", "known_error": "In our tests of r²SCAN on semiconductors and insulators without moments, the bulk modulus was typically 6% from the measured one (167 crystals), and the shear modulus 4%, mostly too high (57)."}, "notes": ["The constants are the independent ones, in Voigt's notation, with x along a and y in the plane of a and b.", "The first three moduli are a polycrystal's, as Hill's means of Reuss's and Voigt's bounds, and they give the sound speeds and the Debye temperature. The hydrostatic bulk modulus is a single crystal's, in the limit of zero pressure. The minimum conductivity is Cahill's estimate of what vibrations alone would carry in the same solid fully disordered, at high temperature, and isn't the crystal's.", "An elastically stable crystal can still have unstable vibrations.", "The remaining notes are on the crystal's structure and ground state.", "The gap in r²SCAN is typically 20 to 30% too narrow, by our tests."], "structure": {"cell": {"a": 13.586, "b": 19.591, "c": 9.725, "beta": 127.08}, "sites": [["Sc", "4a", 0, 0.0776, 0], ["Sc", "4a", 0.0018, 0.4105, 0.0005], ["Sc", "4a", 0.4828, 0.2566, 0.9633], ["P", "4a", 0.1369, 0.1952, 0.3073], ["P", "4a", 0.1372, 0.1364, 0.8193], ["P", "4a", 0.1474, 0.4715, 0.8343], ["P", "4a", 0.2252, 0.3585, 0.7035], ["P", "4a", 0.2547, 0.3102, 0.2576], ["P", "4a", 0.2642, 0.0246, 0.776], ["P", "4a", 0.3432, 0.1371, 0.6508], ["P", "4a", 0.349, 0.1998, 0.1482], ["P", "4a", 0.3552, 0.469, 0.6674], ["O", "4a", 0.0312, 0.2185, 0.3036], ["O", "4a", 0.0449, 0.1048, 0.8358], ["O", "4a", 0.0551, 0.4612, 0.8678], ["O", "4a", 0.0905, 0.1692, 0.6523], ["O", "4a", 0.1068, 0.161, 0.1493], ["O", "4a", 0.1253, 0.4724, 0.2157], ["O", "4a", 0.1305, 0.3108, 0.57], ["O", "4a", 0.1342, 0.3329, 0.0977], ["O", "4a", 0.1459, 0.0072, 0.133], ["O", "4a", 0.1607, 0.4009, 0.7679], ["O", "4a", 0.2161, 0.1443, 0.4644], ["O", "4a", 0.2159, 0.1906, 0.9692], ["O", "4a", 0.2326, 0.2558, 0.3594], ["O", "4a", 0.2414, 0.0819, 0.8702], ["O", "4a", 0.2517, 0.4121, 0.6056], ["O", "4a", 0.281, 0.4775, 0.0143], ["O", "4a", 0.3237, 0.0637, 0.6995], ["O", "4a", 0.3301, 0.2707, 0.2066], ["O", "4a", 0.3407, 0.3626, 0.3836], ["O", "4a", 0.3435, 0.3301, 0.8555], ["O", "4a", 0.3534, 0.1892, 0.7702], ["O", "4a", 0.3619, 0.02, 0.4164], ["O", "4a", 0.3753, 0.1457, 0.2737], ["O", "4a", 0.3881, 0.4996, 0.3296], ["O", "4a", 0.4423, 0.2114, 0.1171], ["O", "4a", 0.4462, 0.1334, 0.6371], ["O", "4a", 0.4595, 0.4425, 0.6715]], "relaxed_in": "r²SCAN", "starting_structure": "a calculated one from the Materials Project"}, "values": {"bulk_modulus_GPa": 49.0, "shear_modulus_GPa": 41.6, "young_modulus_GPa": 97.3, "poisson_ratio": 0.17, "elastically_stable": true, "elastic_constants_GPa": {"C11": 116, "C12": 25.6, "C13": 14.6, "C22": 99.9, "C23": 31.9, "C33": 85.0, "C44": 40.8, "C55": 43.8, "C66": 54.7, "C15": -17.7, "C25": 1.5, "C35": 3.6, "C46": 5.0}, "density_g_per_cm3": 2.72, "hydrostatic_bulk_modulus_GPa": 48.5, "bulk_modulus_bounds_GPa": [48.5, 49.5], "shear_modulus_bounds_GPa": [40.1, 43.1], "universal_anisotropy_index": 0.4, "bulk_over_shear_modulus": 1.18, "young_moduli_along_x_y_z_GPa": [101, 84.1, 74.0], "linear_compressibilities_along_x_y_z_per_TPa": [6.58, 5.6, 8.46], "longitudinal_sound_speed_km_per_s": 6.2, "transverse_sound_speed_km_per_s": 3.91, "mean_sound_speed_km_per_s": 4.3, "debye_temperature_K": 542, "minimum_lattice_thermal_conductivity_W_per_m_K": 1.4}, "measured": ["Measured on Sc(PO3)3 (I-43d): density 2.48 g/cm³."], "ground_state": {"method": "r²SCAN", "program": "dft", "energy_above_hull_meV_per_atom": 0, "magnetic_order": "none"}, "run_times": {"this_property": ["r²SCAN relaxation in a fixed cell for the elastic constants, 8 runs (78 atoms, 3×3×3 k-mesh): from 73 s (3 steps) to 3.7 min (6 steps) on 16 vCPUs, summing to 21 min.", "r²SCAN relaxation in a fixed cell for the elastic constants (78 atoms, 3×3×3 k-mesh, 6 steps): 9 s on one H100 GPU.", "Together these used 5.5 vCPU-hours and 9 s of an H100."]}}